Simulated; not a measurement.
{"formula": "KNiAsF6", "space_group": "P3", "property": "relaxed structure and formation energy", "method": {"name": "r²SCAN+U (U = 2.4 eV on Ni)", "program": "dft", "known_error": "On oxides and halides with a U in our tests, it missed measured formation enthalpies by 0.03 eV per atom and volumes by 1% on average. Its competing phases and elements may have used any of our builds. Put on one zero, their energies agreed within 0.13 meV per atom in nine of ten, but about one magnetic run in fifty ended in another state."}, "notes": ["A learned potential took the relaxation's first steps, and DFT finished it. No distortion of lower symmetry was looked for, except any that an order of spins or orbitals brings, so the crystal may be unstable against one.", "The hull is built from a list of measured and predicted phases of these elements, in the same method. Most of those were relaxed by a learned potential and then loosely by DFT, which in a few left the potential's cell as it was.", "The energies of the metals with a U, and of O₂, F₂ and Cl₂, each have a shift that is fitted to measured formation enthalpies.", "In our tests on fluorides of Cr and Co, the method favoured the metal's higher valence by about 0.2 eV per metal atom, which bears on the energy above the hull.", "A label such as F1 counts that element's sites, in the structure's order.", "The formation energy is relative to bcc K, Ni's fitted energy, black As (not its usual form) and F₂'s fitted energy.", "Our list of phases has no other structure of this formula, so none was compared.", "In our tests on five chlorides and bromides, the gap in r²SCAN with a U was up to 1.5 eV too narrow. We have tested no fluoride, whose gap may be several eV too narrow.", "r²SCAN+U can choose the wrong magnetic order, or give one to a crystal that really has none."], "caution": "Some of these results are doubtful; see the notes after them.", "structure": {"cell": {"a": 5.524, "c": 5.307}, "sites": [["K", "1a", 0, 0, 0], ["Ni", "1b", "1/3", "2/3", 0.4709], ["As", "1c", "2/3", "1/3", 0.4919], ["F", "3d", 0.0481, 0.3434, 0.6494], ["F", "3d", 0.4337, 0.3963, 0.2695]], "relaxed_in": "r²SCAN+U (U = 2.4 eV on Ni)", "before_relaxation": {"source": "a calculated one from the Alexandria database", "space_group": "P3", "cell": {"a": 5.547, "c": 5.455}, "sites": [["K", "1a", 0, 0, 0], ["Ni", "1b", "1/3", "2/3", 0.482], ["As", "1c", "2/3", "1/3", 0.4952], ["F", "3d", 0.0268, 0.3589, 0.6731], ["F", "3d", 0.4113, 0.3943, 0.2768]]}}, "values": {"formation_energy_eV_per_atom": -2.37, "energy_above_hull_meV_per_atom": 139, "band_gap_eV": 4.37, "gap_is_direct": false, "least_direct_gap_eV": 4.4, "density_g_per_cm3": 3.4, "volume_Å3_per_atom": 15.58, "magnetic_order": "ferromagnetic", "kind_of_order_is_decided_in_this_method": false, "net_moment_μB_per_formula_unit": 2.0, "dimensions_of_bonding": 3, "is_polar": true, "nearest_neighbours_Å": {"As–F": 1.9, "Ni–F": 1.94, "K–F": 2.57}, "neighbours": {"K": "6 F (3 at 2.57 and 3 at 2.71 Å) [KF₆ octahedron, angles 74 to 97°]", "Ni": "6 F (3 at 1.94 and 3 at 2.12 Å) [NiF₆ octahedron, angles 77 to 98°]", "As": "6 F (3 at 1.90 and 3 at 2.24 Å)", "F1": "1 Ni at 1.94 Å, 1 As at 2.24 Å (Ni–F–As 99°) and 1 K at 2.57 Å", "F2": "1 As at 1.90 Å, 1 Ni at 2.12 Å (As–F–Ni 105°) and 1 K at 2.71 Å"}, "lowest_mixture_of_other_formulas": [{"formula": "KAs4F13", "space_group": "I-4", "share_of_atoms": 0.5, "formation_energy_eV_per_atom": -2.403, "structure_is_by_analogy": true}, {"formula": "KNiF3", "space_group": "Pm-3m", "share_of_atoms": 0.417, "formation_energy_eV_per_atom": -2.675, "structure_is_from": "the Materials Project"}, {"formula": "NiF2", "space_group": "P4_2/mnm", "share_of_atoms": 0.083, "formation_energy_eV_per_atom": -2.309, "structure_is_from": "the Materials Project"}], "energy_above_that_mixture_meV_per_atom": 139}, "notes_on_the_results": {"notes": ["Another state ties with parallel spins, which are shown by convention.", "The lowest orders that were compared lie within 1 meV per magnetic atom of each other, so in this method the crystal would order only below about 10 K, if at all, unless other pairs of spins couple more strongly.", "Through its 6 F, Ni shares edges with 3 As. Through its 6 F, As shares edges with 3 Ni. That count leaves out K.", "The magnetic order is undecided, since the lowest states are too close to rank with confidence.", "The gap depends on the order: in r²SCAN+U and on the same k-points, another state, with opposed spins and no net moment, has a gap that is 0.09 eV wider.", "Occupations of the d shells' natural orbitals, out of 1 for each spin, with U = 2.4 eV on Ni: Ni, majority 1.00 × 5 and minority 1.00 × 3, 0.11 × 2.", "The band gap is indirect, from a point near k = (0.31, 0.35, 0.15) to L. Both edges of the gap belong to the minority spin. The least direct gap within one spin lies at L. Here k is in the reciprocal axes of the conventional cell."]}, "run_times": {"relaxation_and_ground_state": ["The learned potential PET-OMat, first guess at the structure, which DFT may not use (9 atoms): 13 s on 4 vCPUs (AMD EPYC).", "r²SCAN+U single point, 6 runs: from 8 s (9 atoms, 80 k-points, light settings) to 39 s (9 atoms, 324 k-points, spin-polarised) on 4 vCPUs (Intel Xeon), summing to 1.8 min.", "r²SCAN+U single point, 3 runs (18 atoms, spin-polarised): from 7 s (40 k-points, light settings) to 43 s (162 k-points) on 16 vCPUs (Intel Xeon), summing to 58 s.", "r²SCAN+U relaxation (9 atoms, 72 k-points, spin-polarised, 8 steps): 15 s on 16 vCPUs (Intel Xeon).", "r²SCAN+U single point with band energies, 3 runs (9 atoms, 324 k-points, spin-polarised): from 13 s (bands at 94 k-points) to 26 s (bands at 21 k-points) on 16 vCPUs (Intel Xeon), summing to 58 s.", "Together these used 43 vCPU-minutes."]}}